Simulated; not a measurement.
{"formula": "Eu(BH4)2", "space_group": "Pbcn", "property": "surface energy and band edges", "of": {"face": "(1 0 0)", "termination": "H, with 2 H at 0.31 Å, half a plane of B at 0.59 Å and H at 1.80 Å beneath it as cut"}, "method": {"name": "r²SCAN on a slab", "program": "dft"}, "notes": ["The cut isn't flat, but goes round some atoms.", "The cut breaks 12.7 Eu–H (2.46 to 2.74 Å) bonds per nm², for the two new faces together.", "The slab is bare and stoichiometric. A learned potential (PET-OMat) chose its cut and starting positions, from which r²SCAN relaxed it.", "The remaining notes are on the crystal's structure and ground state.", "r²SCAN can make the volume of a compound of divalent Eu 5% too small.", "r²SCAN puts europium's filled 4f states too high, so the real gap may be much wider than r²SCAN's.", "r²SCAN can choose the wrong magnetic order, or give one to a crystal that really has none."], "caution": "Some of these results are doubtful; see the notes after them.", "structure": {"cell": {"a": 6.654, "b": 8.569, "c": 7.368}, "sites": [["Eu", "4c", 0, 0.1362, 0.25], ["B", "8d", 0.2546, 0.4009, 0.0938], ["H", "8d", 0.1662, 0.319, 0.985], ["H", "8d", 0.2843, -0.0372, 0.5622], ["H", "8d", 0.2094, 0.3734, 0.2509], ["H", "8d", 0.0637, 0.1228, 0.5838]], "relaxed_in": "r²SCAN", "starting_structure": "a calculated one from the Materials Project", "slab": {"atoms": 88, "thickness_A": 13.3, "surface_cell": {"a": 7.37, "b": 8.57, "gamma": 90.0}}}, "values": {"surface_energy_J_per_m2": null, "ionisation_energy_eV": null, "electron_affinity_eV": null}, "ground_state": {"method": "r²SCAN", "program": "dft", "energy_above_hull_meV_per_atom": 6, "magnetic_order": "ferromagnetic"}, "notes_on_the_results": {"notes": ["More than 3.5 Å below the face, neighbouring atoms move 0.7 Å against each other as the slab relaxes, so it may no longer be a piece of this crystal. So its figures are unreliable, and none is given as a value.", "The remaining notes are on the crystal's structure and ground state.", "The crystal lies 6 meV per atom above another structure of this formula, one built by analogy with a form of CaB₂H₈, in space group C2/c."], "on_the_method": {"known_error": "None applies, since it gives no value."}}, "run_times": {"this_property": ["The learned potential PET-OMat, first guess at the structure, which DFT may not use (44 atoms): 14 s on 4 vCPUs (AMD EPYC).", "The learned potential PET-OMat, screening and relaxations of candidate slabs, 4 runs: from 3.1 min (at most 96 atoms, 1 face) to 19 min (at most 200 atoms, 7 faces) on 16 vCPUs, summing to 36 min.", "r²SCAN relaxation in a fixed cell, 5 runs (spin-polarised, cell with vacuum): from 46 s (88 atoms, 9 k-points, 5 steps) to 96 s (132 atoms, 6 k-points, 7 steps) on 16 vCPUs (AMD EPYC), summing to 6.2 min.", "r²SCAN single point, 10 runs (spin-polarised): from 9 s (44 atoms, 36 k-points) to 52 s (132 atoms, 12 k-points, cell with vacuum) on 16 vCPUs (AMD EPYC), summing to 4.8 min.", "r²SCAN single point with band energies, 3 runs (spin-polarised): from 9 s (44 atoms, 24 k-points, bands at 1 k-point) to 1.8 min (132 atoms, 12 k-points, bands at 16 k-points, cell with vacuum) on 16 vCPUs (AMD EPYC), summing to 3.7 min.", "HSE06 single point with band energies (44 atoms, 24 k-points, bands at 1 k-point, spin-polarised): 53 s on 16 vCPUs (AMD EPYC).", "HSE06 single point, 2 runs (88 atoms, 4 k-points, spin-polarised, cell with vacuum): 78 s to 2.1 min each on 16 vCPUs (AMD EPYC).", "Together these used 15 vCPU-hours.", "These runs were for 3 cuts of its faces together."]}}